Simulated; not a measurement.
{"formula": "V5W3O20", "space_group": "P-1", "property": "band gap", "method": {"name": "HSE06, without phonons or spin–orbit coupling, but for the values that name the coupling", "program": "dft", "known_error": "In our tests on seven magnetic oxides of Ti or V, HSE06's gap was 0.9 to 2.2 eV wider than the measured one."}, "notes": ["The least direct gap is taken within one spin.", "HSE06 can hold up moments and open a false gap in a compound that is really a metal, as many with one d electron or a mixed valence are.", "That is with the moments along c, and is only an estimate, since a magnet's band edges may be other states in the two methods.", "The remaining notes are on the crystal's structure and ground state.", "r²SCAN+U can choose the wrong magnetic order, or give one to a crystal that really has none.", "A U can give moments to a compound with one d electron that really has none, as it does the metal SrVO₃, and VO₂, whose ions really pair."], "caution": "The crystal's structure or ground state is in some doubt; see the notes after the results.", "structure": {"cell": {"a": 7.424, "b": 7.872, "c": 12.699, "alpha": 90.66, "beta": 107.17, "gamma": 90.1}, "sites": [["V", "2i", 0.1715, 0.2026, 0.3428], ["V", "2i", 0.1717, 0.1973, 0.8451], ["V", "2i", 0.1741, 0.7077, 0.3483], ["V", "2i", 0.1787, 0.7047, 0.8389], ["V", "2i", 0.3216, 0.7917, 0.6405], ["W", "2i", 0.3173, 0.787, 0.1406], ["W", "2i", 0.3216, 0.2839, 0.6432], ["W", "2i", 0.3201, 0.2884, 0.145], ["O", "2i", 0.0885, 0.2547, 0.1811], ["O", "2i", 0.097, 0.7489, 0.1829], ["O", "2i", 0.0986, 0.2448, 0.6842], ["O", "2i", 0.1027, 0.7476, 0.687], ["O", "2i", 0.1764, 0.5032, 0.8454], ["O", "2i", 0.1717, 0.9993, 0.3469], ["O", "2i", 0.1747, 0.9951, 0.8531], ["O", "2i", 0.1773, 0.5042, 0.3522], ["O", "2i", 0.2377, 0.7478, 0.9952], ["O", "2i", 0.2402, 0.2576, -0.0006], ["O", "2i", 0.2502, 0.2501, 0.4994], ["O", "2i", 0.2533, 0.7577, 0.505], ["O", "2i", 0.3175, 0.0092, 0.143], ["O", "2i", 0.3252, -0.0008, 0.6532], ["O", "2i", 0.3243, 0.5104, 0.1501], ["O", "2i", 0.3279, 0.5033, 0.6517], ["O", "2i", 0.413, 0.757, 0.3154], ["O", "2i", 0.4161, 0.7466, 0.8331], ["O", "2i", 0.4188, 0.247, 0.8229], ["O", "2i", 0.4151, 0.2466, 0.3113]], "relaxed_in": "r²SCAN+U (U = 1 eV on V and 3 eV on W)", "starting_structure": "a calculated one from the Materials Project"}, "values": {"band_gap_eV": 1.84, "gap_type": "between opposite spins", "valence_top_at": "Γ", "conduction_bottom_at": "Γ", "least_direct_gap_eV": 1.89, "least_direct_gap_at": "Γ", "band_gap_with_spin_orbit_eV": 1.84, "sizes_of_the_largest_moments_within_atomic_spheres_μB": {"V": 0.7, "O": 0.11}}, "ground_state": {"method": "r²SCAN+U", "program": "dft", "energy_above_hull_meV_per_atom": 25, "band_gap_eV": 0.68, "band_gap_with_spin_orbit_eV": 0.68, "magnetic_order": "ferromagnetic", "kind_of_order_is_decided_in_this_method": false}, "notes_on_the_results": {"notes": ["The valence top is in the majority spin, and the conduction bottom in the other.", "Spin–orbit coupling doesn't change the gap in r²SCAN+U on this structure, and so is taken not to change HSE06's.", "The remaining notes are on the crystal's structure and ground state.", "The magnetic order is undecided, since the lowest states are too close to rank with confidence.", "The gap depends on the order: in r²SCAN+U and on the same k-points, another state, with opposed spins and no net moment, has a gap that is 0.10 eV wider."]}, "run_times": {"this_property": ["HSE06 single point with band energies (56 atoms, 12 k-points, bands at 7 k-points, spin-polarised): 1.9 min on 32 vCPUs (AMD EPYC)."]}}